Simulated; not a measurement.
{"formula": "Li6Au5Cd", "space_group": "Immm", "property": "orbital make-up of the electronic states", "method": {"name": "r²SCAN, with Löwdin's projections of the states", "program": "our DFT code", "known_error": "In our tests on 61 crystals, our DFT code and VASP agreed within 0.05 eV on a centre and 1 point on a share nine times in ten, but another choice of orbitals often changes a share by 10 to 60% of itself, and typically moves a centre by 0.1 eV, or by 0.3 for an early metal's d and 0.7 for a metal's p."}, "notes": ["Our DFT code projects the states on free atoms' orbitals, made orthogonal by Löwdin's method, and our own script averages over energy, so counts and shares are approximate.", "A shell's centre is the mean energy of the middle 80% of its filled states, over all its element's atoms, and its marks are the means around their 10% and 90% points. Its count includes its share of the bonds, so a formally empty shell has one too.", "In our tests against measurement (in arXiv:1505.05245 and arXiv:2007.11150), r²SCAN put the d states of Zn and Cd 1.6 to 3.2 eV too high.", "Energies are from the Fermi level, and states are counted down to −12 eV, or −17 for Cd 4d. A shell may have gaps between its marks, so its centre is a mean and needn't be a level. Weight in a distant band can pull a mark far out, and the centre too.", "Densities of states are of both spins, and are converged to about 5%, except beside narrow peaks and in dips. Those at the Fermi level are averaged over about 0.1 eV, so beside a steep edge they take in its tail.", "These states are calculated without spin–orbit coupling, which would split Au 5d."], "caution": "Some of these results are doubtful; see the notes after them.", "structure": {"cell": {"a": 4.364, "b": 6.365, "c": 13.068}, "sites": [["Li", "4g", 0, 0.2304, 0], ["Li", "8l", 0, 0.2602, 0.3277], ["Au", "2b", 0, 0.5, 0.5], ["Au", "4i", 0, 0, 0.1697], ["Au", "4j", 0.5, 0, 0.3407], ["Cd", "2c", 0.5, 0.5, 0]], "relaxed_in": "r²SCAN", "starting_structure": "a calculated one from the Alexandria database"}, "values": {"filled_shells": {"Au 5d": {"electrons_per_atom": 9.8, "centre_eV": -4.51, "lower_mark_eV": -5.5, "upper_mark_eV": -3.4}, "Cd 4d": {"electrons_per_atom": 10.0, "centre_eV": -9.24, "lower_mark_eV": -9.3, "upper_mark_eV": -9.2}}, "states_at_the_fermi_level_per_eV_per_atom": 0.25, "mean_states_per_eV_per_atom_in_ranges_from_the_fermi_level": {"−1.5 to 0 eV": 0.2, "−0.3 to 0 eV": 0.25, "0 to 0.3 eV": 0.27, "0 to 1.5 eV": 0.25}, "shares_at_the_fermi_level_percent": {"Au 5d": 7, "the rest": 93}, "states_at_the_fermi_level_per_eV_per_atom_of_its_element": {"Au 5d": 0.041, "Cd 4d": 0.005}}, "ground_state": {"method": "r²SCAN", "program": "our DFT code", "energy_above_hull_meV_per_atom": 4, "magnetic_order": "none"}, "notes_on_the_results": {"notes": ["Within 1.5 eV of the Fermi level the density of states, per eV and atom and averaged over about 0.1 eV, is highest (0.27) at +0.25 eV. Within 1.5 eV of the Fermi level it is lowest (0.18) at −1.20 eV.", "The rest of the states lies in shells that aren't named, such as most elements' outer s, or in no orbital, as between the atoms. At the Fermi level it is so large that the named shells are a poor description. Most metals' empty p shells aren't projected on, so their neighbours' counts and shares take in part of that weight."]}, "run_times": {"this_property": ["Our DFT code, r²SCAN single point with density of states (12 atoms, 9×9×9 k-mesh, 16×16×16 k-mesh for the density of states): 71 s on 16 vCPUs (Intel Xeon)."]}}